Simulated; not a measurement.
{"formula": "BaAg2SiSe2S2", "space_group": "C2", "property": "large polarons", "method": {"name": "r²SCAN+rVV10, by Fröhlich's model and Feynman's solution of it, from the band masses, the Born charges and the vibrations at Γ, with the response to a field in r²SCAN", "program": "dft", "known_error": "In our tests on six simple semiconductors and halides, the electrons' coupling lay within 20% of the value that follows from measurements in five (listed by Devreese, arXiv:cond-mat/0004497) and was half of it in CuCl (whose measured phonon we took from memory), and holes, edges of d or f bands and compounds of Pb, Bi or Po weren't tested."}, "notes": ["Spin–orbit coupling is left out. Where an edge is made of the levels of Se, other than s levels, it can change that carrier's mass severalfold, and the other values change with the mass.", "Masses are in electron masses, at the polar phonons' energy from each band edge, and α is the Fröhlich coupling. The model leaves out short-range forces, which can trap a carrier whatever its α.", "Here k is in the reciprocal vectors of the cell that is given.", "The remaining notes are on the crystal's structure and ground state.", "r²SCAN+rVV10 puts Cu's and Ag's filled d levels too high, so such a compound's gap is typically 0.6 to 1.1 eV too narrow, and can close."], "caution": "Some of these results are doubtful; see the notes after them.", "structure": {"cell": {"a": 10.534, "b": 6.846, "c": 7.009, "beta": 130.06}, "sites": [["Ag", "4c", 0.197, 0, 0.6848], ["Ba", "2a", 0, 0.0231, 0], ["Si", "2b", 0, 0.4932, 0.5], ["Se", "4c", 0.1475, 0.6894, 0.8432], ["S", "4c", 0.1583, 0.3188, 0.48]], "relaxed_in": "r²SCAN+rVV10", "starting_structure": "a calculated one from the Open Quantum Materials Database"}, "values": {"electron_frohlich_coupling": 0.975, "electron_polaron_binding_meV": 21, "electron_polaron_mass_m_e": 0.29, "hole_frohlich_coupling": 1.25, "hole_polaron_binding_meV": 27, "hole_polaron_mass_m_e": 0.51, "mean_longitudinal_polar_phonon_meV": 21}, "ground_state": {"method": "r²SCAN+rVV10", "program": "dft", "energy_above_hull_meV_per_atom": 12, "magnetic_order": "none"}, "notes_on_the_results": {"notes": ["ε∞ is 6.18 and ε₀ is 11.3, and 1/ε∞ − 1/ε₀, as a mean over directions, is 0.0727. The longitudinal polar modes that screen most lie between 10 and 61 meV. One mean stands for them only roughly.", "Electrons, at Γ: the conductivity mass is 0.24, and α uses ⟨√m⟩² = 0.25. Summed over the polar modes, α is 0.97, and with a mean phonon of 21 meV the length √(ħ/2mω) is 26.7 Å. The polaron is bound by 21.0 meV, and its mass is 0.29.", "Holes, at the zone-boundary point k = (1, 0, 0): the conductivity mass is 0.40, and α uses ⟨√m⟩² = 0.41. Summed over the polar modes, α is 1.25, and with a mean phonon of 21 meV the length √(ħ/2mω) is 20.8 Å. The polaron is bound by 27.0 meV, and its mass is 0.51.", "With so narrow a calculated gap, ε∞ and a light band's mass can be far off, and the polarons' values with them."]}, "run_times": {"this_property": ["r²SCAN+rVV10 finite-difference Γ-point phonons with their ground state (8 atoms, 5×5×5 k-mesh): 2.2 min on 16 vCPUs (Intel Xeon).", "r²SCAN DFPT permittivity and Born charges with their ground state (8 atoms, 5×5×5 k-mesh, further k-points of its own for the field's response): 79 s on 16 vCPUs (Intel Xeon).", "r²SCAN+rVV10 single point with band energies, 2 runs (8 atoms, 60 k-points, bands at 105 k-points): 11 to 19 s each on 16 vCPUs (Intel Xeon).", "Together these used 65 vCPU-minutes."]}}